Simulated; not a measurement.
{"formula": "Pa2PuS3", "space_group": "C2/m", "property": "relaxed structure and formation energy", "method": {"name": "r²SCAN", "program": "dft", "known_error": "On compounds of Pa to Cm in our tests, with or without rVV10, it missed over 50 measured formation enthalpies by 0.07 to 0.08 eV per atom and 147 volumes by 2.2% on average."}, "notes": ["A learned potential took the relaxation's first steps, and DFT finished it. No distortion of lower symmetry was looked for, except any that an order of spins or orbitals brings, so the crystal may be unstable against one.", "The values with spin–orbit coupling rest on a further run, with no atom moved and the spins started along c. All the others leave it out. With Pa to Cm we haven't tested the coupling's effect on the formation energy against measurement, and it can differ much between functionals and between programs.", "The hull is built from a list of measured and predicted phases of these elements, in the same method. Most of those were relaxed by a learned potential and then loosely by DFT, which in a few left the potential's cell as it was.", "In our tests the cohesive energies of Th to Cm missed by up to 1 eV per atom.", "The density takes Pu's mass number as 244.", "The states at the Fermi level are averaged over about 0.1 eV.", "A label such as S1 counts that element's sites, in the structure's order.", "Our list of phases has no other structure of this formula, so none was compared.", "Few compounds of Pa have been made, so a missing competing phase is likelier than usual.", "A partly filled 5f shell has several states in r²SCAN, and a calculation can end in one that is up to 0.1 eV per atom above the lowest, with another gap and another ranking of the magnetic orders. In our tests, r²SCAN's volumes for metals with moments on uranium, plutonium or americium ran from 6% too small to 15% too large. An order of the 5f electrons can distort a crystal far more here than it really does: in our tests it strained a cubic one by 3.5%.", "The moments on protactinium and plutonium are the spins alone, without the orbital moment, which opposes the spin and is usually as large or larger. The real moments on protactinium and plutonium, and their order, may be quite different, and in many such metals they vanish. With five 5f electrons plutonium's real moment is about 1 μB at most, and with six it is zero, so a larger spin here doesn't mean a larger real moment.", "Protactinium and plutonium have no stable isotopes, so this crystal is radioactive.", "DFT can miss strong correlation in the 5f bands of protactinium and plutonium, so the real states at the Fermi level may be quite different.", "r²SCAN can give a metal moments that are too large, or that the real one lacks, and can choose the wrong order."], "structure": {"cell": {"a": 16.948, "b": 3.857, "c": 4.005, "beta": 100.85}, "sites": [["Pa", "4i", 0.3315, 0, 0.3489], ["Pu", "2a", 0, 0, 0], ["S", "2d", 0, 0.5, 0.5], ["S", "4i", 0.1659, 0, 0.151]], "relaxed_in": "r²SCAN", "before_relaxation": {"source": "a calculated one from the Alexandria database", "space_group": "I4/mmm", "cell": {"a": 3.907, "c": 16.591}, "sites": [["Pa", "4e", 0, 0, 0.3325], ["Pu", "2a", 0, 0, 0], ["S", "2b", 0, 0, 0.5], ["S", "4e", 0, 0, 0.1653]]}}, "values": {"formation_energy_eV_per_atom": -1.881, "energy_above_hull_meV_per_atom": 2, "cohesive_energy_eV_per_atom": 6.02, "band_gap_eV": 0.0, "states_at_fermi_level_per_eV_per_atom": 1.19, "unenhanced_sommerfeld_coefficient_mJ_per_K2_per_mol_of_atoms": 2.81, "density_g_per_cm3": 10.36, "volume_Å3_per_atom": 21.43, "magnetic_order": "antiferromagnetic", "kind_of_order_is_decided_in_this_method": true, "net_moment_μB_per_formula_unit": 0.0, "formation_energy_with_spin_orbit_eV_per_atom": -1.877, "band_gap_with_spin_orbit_eV": 0.0, "states_at_fermi_level_with_spin_orbit_per_eV_per_atom": 1.31, "dimensions_of_bonding": 3, "is_polar": false, "nearest_neighbours_Å": {"Pu–S": 2.76, "Pa–S": 2.77}, "neighbours": {"Pa": "6 S (3 at 2.77, 2 at 2.79 and 1 at 2.81 Å) and 4 Pa (2 at 3.75 and 2 at 3.86 Å) [PaS₆ octahedron, angles 87 to 95°]", "Pu": "6 S (2 at 2.76 and 4 at 2.78 Å) [PuS₆ octahedron]", "S1": "4 Pu at 2.78 Å and 2 Pa at 2.81 Å", "S2": "1 Pu at 2.76 Å and 5 Pa (3 at 2.77 and 2 at 2.79 Å)"}, "shortest_distances_of_other_pairs_Å": {"Pu–Pu": 3.86, "Pa–Pu": 3.92}, "lowest_mixture_of_other_formulas": [{"formula": "PaS", "space_group": "Fm-3m", "share_of_atoms": 0.667, "formation_energy_eV_per_atom": -1.733, "structure_is_by_analogy": true}, {"formula": "PuS", "space_group": "R-3m", "share_of_atoms": 0.333, "formation_energy_eV_per_atom": -2.183, "structure_is_from": "the Materials Project"}], "energy_above_that_mixture_meV_per_atom": 2}, "notes_on_the_results": {"notes": ["The crystal's relaxation began in space group I4/mmm with 6 atoms in the primitive cell, and didn't keep that symmetry.", "Through its 6 S, Pa shares edges with 8 Pa and 4 Pu, and corners with 5 Pa (Pa–S–Pa 178 to 180°) and 1 Pu. Through its 6 S, Pu shares edges with 8 Pa and 4 Pu, and corners with 2 Pa and 4 Pu (Pu–S–Pu 180°).", "The formation energy is relative to tetragonal Pa, distorted δ-Pu (not its usual form, antiferromagnetic in r²SCAN, unlike the real metal) and orthorhombic S₈."]}, "run_times": {"relaxation_and_ground_state": ["The learned potential PET-OMat, first guess at the structure, which DFT may not use (6 atoms): 15 s on 4 vCPUs (AMD EPYC).", "r²SCAN single point, 11 runs (spin-polarised): from 30 s (6 atoms, 144 k-points, light settings) to 1.9 min (12 atoms, 196 k-points, light settings) on 4 vCPUs (Intel Xeon), summing to 10 min.", "r²SCAN single point, 4 runs (12 atoms, spin-polarised): from 33 s (200 k-points, light settings) to 85 s (405 k-points) on 16 vCPUs, summing to 3.8 min.", "r²SCAN relaxation, 4 runs (spin-polarised): from 28 s (6 atoms, 400 k-points, 6 steps) to 3.3 min (12 atoms, 160 k-points, 8 steps) on 16 vCPUs, summing to 7.6 min.", "r²SCAN single point with band energies (12 atoms, 405 k-points, bands at 239 k-points, spin-polarised): 2.1 min on 16 vCPUs (Intel Xeon).", "r²SCAN single point with density of states (12 atoms, 80 k-points, 640-point k-mesh for the density of states, spin-polarised): 33 s on 16 vCPUs (Intel Xeon).", "r²SCAN+SOC single point with density of states (12 atoms, 80 k-points, 640-point k-mesh for the density of states): 9.0 min on 16 vCPUs (Intel Xeon).", "Together these used 6.8 vCPU-hours."]}}